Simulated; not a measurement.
{"formula": "KTbS2", "space_group": "R-3m", "property": "Seebeck coefficient against doping and temperature", "of": {"carriers": "electrons"}, "method": {"name": "Boltzmann equation at a constant relaxation time, on r²SCAN's bands with spin–orbit coupling and without rVV10", "program": "VASP 6.6.1 and BoltzTraP2 26.3.1", "known_error": "In our only tests with gaps over 1 eV in r²SCAN, on three oxides and TiCoSb, whose gaps reach 2.2 eV, it fell short of all 14 measured coefficients, typically by a third."}, "notes": ["The bands are VASP's, with its own PAW files, since our DFT code can't give spin–orbit coupling with the PAW files that we made to hold 4f in the core. So their gap without the coupling can differ from the ground state's.", "BoltzTraP2 interpolated the bands from 225 k-points that symmetry leaves distinct, and misses further points near the edges by about 1 meV.", "Each mass is that of one parabolic band with as many electrons and the same conductivity or Seebeck coefficient.", "The values without an axis are for grains of all orientations side by side.", "While one sign of carrier conducts, the coefficient depends on how the relaxation time changes with energy, and not on its length. The second set of values has scattering in proportion to the density of states, which in doped crystals missed measurements by more, nearly always falling short, and sometimes had the wrong sign.", "The highest power factor is sought among the dopings of 10¹⁷ to 10²¹ per cm³ that give the coefficient the carriers' own sign, and leave the Fermi level within 0.5 eV of the gap.", "Doping only moves the Fermi level in the static crystal's bands, which is crude at 10²¹ per cm³. Phonon drag and polarons are left out, and whether the crystal can be so doped or so heated isn't calculated.", "The remaining notes are on the crystal's structure and ground state.", "Tb is calculated as trivalent, with its 4f electrons held in the core, so their moment and levels are left out. Its PAW file is pslibrary's, regenerated with an added f projector that was set by agreement with VASP.", "The gap in r²SCAN+rVV10 is usually too narrow, but the 4f levels that are left out, above all Pr's and Tb's, can really lie inside a wide gap, and make the real one narrower still."], "structure": {"cell": {"a": 4.037, "c": 21.801}, "sites": [["K", "3a", 0, 0, 0], ["Tb", "3b", 0, 0, 0.5], ["S", "6c", 0, 0, 0.2351]], "relaxed_in": "r²SCAN+rVV10", "starting_structure": "a measured one from the Crystallography Open Database"}, "values": {"net_doping_per_cm3": [1e+18, 1e+19, 1e+20, 1e+21], "seebeck_coefficient_microvolt_per_K": {"300 K": [-535, -339, -156, -43], "600 K": [-627, -429, -237, -84], "900 K": [-682, -484, -289, -119]}, "seebeck_coefficient_with_scattering_by_density_of_states_microvolt_per_K": {"300 K": [-484, -289, -117, -23], "600 K": [-576, -378, -189, -48], "900 K": [-628, -430, -236, -74]}, "seebeck_coefficient_by_axis_microvolt_per_K": {"a": {"300 K": [-536, -339, -157, -45], "600 K": [-629, -431, -239, -88], "900 K": [-686, -488, -293, -126]}, "c": {"300 K": [-533, -337, -154, -39], "600 K": [-621, -423, -231, -72], "900 K": [-669, -471, -275, -97]}}, "conductivity_over_relaxation_time_1e18_per_ohm_m_s": {"300 K": [0.051, 0.51, 5.0, 45], "600 K": [0.049, 0.49, 4.8, 44], "900 K": [0.047, 0.47, 4.6, 43]}, "conductivity_over_relaxation_time_by_axis_1e18_per_ohm_m_s": {"a": {"300 K": [0.057, 0.57, 5.6, 52], "600 K": [0.055, 0.55, 5.5, 52], "900 K": [0.054, 0.54, 5.3, 51]}, "c": {"300 K": [0.038, 0.38, 3.7, 31], "600 K": [0.036, 0.36, 3.5, 30], "900 K": [0.033, 0.33, 3.3, 27]}}, "fermi_level_above_the_conduction_band_bottom_eV": {"300 K": [-0.1, -0.03, 0.04, 0.24], "600 K": [-0.25, -0.13, 0.0, 0.23], "900 K": [-0.42, -0.24, -0.05, 0.22]}, "conductivity_mass_in_electron_masses": {"300 K": [0.55, 0.55, 0.56, 0.62], "600 K": [0.58, 0.58, 0.58, 0.64], "900 K": [0.6, 0.6, 0.61, 0.65]}, "seebeck_mass_in_electron_masses": {"300 K": [1.4, 1.4, 1.4, 1.5], "600 K": [1.4, 1.4, 1.4, 1.5], "900 K": [1.4, 1.4, 1.4, 1.5]}, "highest_power_factor_over_relaxation_time_1e10_W_per_m_K2_s": {"300 K": 12, "600 K": 34, "900 K": 62}, "doping_at_that_power_factor_per_cm3": {"300 K": 1e+20, "600 K": 4e+20, "900 K": 8e+20}, "seebeck_coefficient_at_that_power_factor_microvolt_per_K": {"300 K": -135, "600 K": -133, "900 K": -133}, "gap_of_these_bands_eV": 2.61}, "ground_state": {"method": "r²SCAN+rVV10", "program": "our DFT code", "energy_above_hull_meV_per_atom": 0, "magnetic_order_without_4f_moments": "none"}, "notes_on_the_results": {"notes": ["The bands have a gap of 2.61 eV, against a gap of 2.67 eV without spin–orbit coupling. The 4f electrons of Tb are held in the core. That leaves out their moments, which would scatter the carriers, and their levels, which may lie in the gap and trap them.", "Within 0.3 eV of their bottom, the conduction bands have minima at the zone-boundary point k = (0, 0.5, 1) (3 valleys). Here k is in the reciprocal axes of the conventional cell. Valleys with a barrier of under 15 meV between them count as one."]}, "run_times": {"this_property": ["VASP, r²SCAN single point, 2 runs (4 atoms): 11 s (49 k-points, light settings) and 47 s (242 k-points) on 4 vCPUs.", "VASP, r²SCAN single point with band energies (4 atoms, 108 k-points, bands at 77 k-points): 57 s on 4 vCPUs (AMD EPYC).", "VASP, r²SCAN+SOC single point with band energies, 3 runs (4 atoms, 108 k-points): from 4.8 min (bands at 50 k-points) to 11 min (bands at 127 k-points) on 4 vCPUs, summing to 25 min.", "BoltzTraP2, band interpolation and Boltzmann transport (4 atoms, 4 bands, 225 irreducible k-points): 5 s on 4 vCPUs (Intel Xeon).", "BoltzTraP2, band interpolation and search for valleys (4 atoms, 4 bands, 225 irreducible k-points): 3 s on 4 vCPUs (Intel Xeon).", "Together these used 1.8 vCPU-hours."]}}